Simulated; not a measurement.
{"formula": "HfS2", "space_group": "P-3m1", "property": "quasiparticle band gap", "method": {"name": "G₀W₀ from r²SCAN, without phonons or spin–orbit coupling, but for the values that name the coupling", "program": "dft", "known_error": "In our tests on nine chalcogenides, nitrides and silicides of early transition metals, G₀W₀ from r²SCAN missed the measured gap by 0.15 eV on average, and was usually too wide."}, "notes": ["For the gap with spin–orbit coupling, each band edge is moved as the coupling moves it in r²SCAN.", "The DFT code gives the quasiparticle levels, and our own scripts extrapolate them in plane waves and k-points and interpolate them onto a denser mesh of k-points.", "Coordinates of k are in the reciprocal axes of the conventional cell."], "caution": "The crystal's structure or ground state is in some doubt; see the notes after the results.", "structure": {"cell": {"a": 3.63, "c": 5.879}, "sites": [["Hf", "1a", 0, 0, 0], ["S", "2d", "1/3", "2/3", 0.2446]], "relaxed_in": "r²SCAN+rVV10", "starting_structure": "a calculated one from the Materials Project"}, "values": {"band_gap_eV": 2.21, "gap_type": "indirect", "valence_top_at": "near k = (0.07, 0.02, 0)", "conduction_bottom_at": "L", "least_direct_gap_eV": 3.07, "least_direct_gap_at": "near k = (0, 0.29, 0.26)", "numerical_error_eV": 0.07, "quasiparticle_weight_at_valence_top": 0.76, "quasiparticle_weight_at_conduction_bottom": 0.78, "gap_between_the_same_states_in_r²SCAN_eV": 1.35, "gap_between_the_same_states_with_bare_exchange_eV": 7.9, "band_gap_with_spin_orbit_eV": 2.21, "valence_top_with_spin_orbit_at": "Γ", "least_direct_gap_with_spin_orbit_eV": 3.06}, "measured": ["Measured: band gap 1.96 eV (1T octahedral layered).", "Measured: band gap 1.9 eV."], "ground_state": {"method": "r²SCAN+rVV10", "program": "dft", "energy_above_hull_meV_per_atom": 0, "band_gap_eV": 1.33, "band_gap_with_spin_orbit_eV": 1.32, "magnetic_order": "none"}, "notes_on_the_results": {"notes": ["G₀W₀ starts from r²SCAN without rVV10, whose gap on this structure is 1.35 eV.", "On 240 k-points, with the screening and the empty bands cut off at 100 eV, G₀W₀'s gap is an unconverged 2.07 eV. Extrapolating the mesh, from 144 and 240 points, changes that by +0.04 eV. Extrapolating the basis, by runs with harder PAW files and cutoffs of up to 400 eV on a coarser mesh, and by a remainder that is fitted to higher cutoffs in small cells, changes it by +0.10 eV. An edge lies between the mesh's points, where the correction is interpolated. The numerical error is about ±0.07 eV, mostly from the basis.", "Spin–orbit coupling changes r²SCAN's gap by under 0.02 eV.", "The remaining notes are on the crystal's structure and ground state.", "Only estimates put some other structures of this formula higher, so one may still be lower. They rest on stored DFT results in the DFT code's r²SCAN, shifted by a fit to the scale of the DFT code's r²SCAN+rVV10. Only the shift depends on structures that a learned potential relaxed."]}, "run_times": {"this_property": ["G₀W₀@r²SCAN quasiparticle energies with their ground state, 6 runs (3 atoms): from 4 s (9 k-points, 171 bands, 100 eV screening cutoff) to 4.7 min (240 k-points, 171 bands, 100 eV screening cutoff) on 4 vCPUs, summing to 11 min.", "r²SCAN+rVV10 single point with band energies, 2 runs (3 atoms, 196 k-points): 3 s (bands at 48 k-points) and 3 s (bands at 3 k-points) on 4 vCPUs (AMD EPYC).", "r²SCAN single point, 2 runs (3 atoms): 2 s (196 k-points) and 3 s (700 k-points) on 4 vCPUs (AMD EPYC).", "r²SCAN single point with band energies, 3 runs (3 atoms, 196 k-points): from 2 s (bands at 61 k-points) to 3 s (bands at 119 k-points) on 4 vCPUs, summing to 7 s.", "r²SCAN+SOC single point with band energies (3 atoms, 196 k-points, with a search for the band edges): 25 s on 4 vCPUs (AMD EPYC).", "Together these used 46 vCPU-minutes."]}}